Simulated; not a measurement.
{"formula": "MgFeRh", "space_group": "P4/nmm", "property": "orbital make-up of the electronic states", "method": {"name": "r²SCAN, with Löwdin's projections of the states", "program": "our DFT code", "known_error": "In our tests on 61 crystals, our DFT code and VASP agreed within 0.05 eV on a centre and 1 point on a share nine times in ten, but another choice of orbitals often changes a share by 10 to 60% of itself, and typically moves a centre by 0.1 eV, or by 0.3 for an early metal's d and 0.7 for a metal's p."}, "notes": ["Our DFT code projects the states on free atoms' orbitals, made orthogonal by Löwdin's method, and our own script averages over energy, so counts and shares are approximate.", "A shell's centre is the mean energy of the middle 80% of its filled states, over all its element's atoms, and its marks are the means around their 10% and 90% points. Its count includes its share of the bonds, so a formally empty shell has one too.", "Energies are from the Fermi level, and states are counted down to −12 eV. A shell may have gaps between its marks, so its centre is a mean and needn't be a level. Weight in a distant band can pull a mark far out, and the centre too.", "Densities of states are of both spins, and are converged to about 5%, except beside narrow peaks and in dips. Those at the Fermi level are averaged over about 0.1 eV, so beside a steep edge they take in its tail.", "The rest of the states lies in shells that aren't named, such as most elements' outer s, or in no orbital, as between the atoms. Most metals' empty p shells aren't projected on, so their neighbours' counts and shares take in part of that weight.", "The remaining notes are on the crystal's structure and ground state.", "r²SCAN puts the magnetic metals Cr, Fe and Co too low in energy beside many of their compounds, so one that has been made can seem unstable, most of all where that element is among its competing phases.", "r²SCAN can give a metal moments that are too large, or that the real one lacks, and can choose the wrong order."], "structure": {"origin_choice": 2, "cell": {"a": 3.008, "c": 9.961}, "sites": [["Mg", "2c", 0.25, 0.25, 0.121], ["Fe", "2c", 0.25, 0.25, 0.426], ["Rh", "2c", 0.25, 0.25, 0.7151]], "relaxed_in": "r²SCAN", "starting_structure": "a calculated one from the Open Quantum Materials Database"}, "values": {"filled_shells": {"Fe 3d": {"electrons_per_atom": 6.6, "centre_eV": -3.11, "lower_mark_eV": -5.0, "upper_mark_eV": -0.9}, "Rh 4d": {"electrons_per_atom": 8.6, "centre_eV": -2.59, "lower_mark_eV": -4.5, "upper_mark_eV": -1.0}}, "states_at_the_fermi_level_per_eV_per_atom": 0.32, "mean_states_per_eV_per_atom_in_ranges_from_the_fermi_level": {"−1.5 to 0 eV": 0.83, "−0.3 to 0 eV": 0.44, "0 to 0.3 eV": 0.29, "0 to 1.5 eV": 0.55}, "shares_at_the_fermi_level_percent": {"Fe 3d": 31, "Rh 4d": 30, "the rest": 39}, "states_at_the_fermi_level_per_eV_per_atom_of_its_element": {"Fe 3d": 0.3, "Rh 4d": 0.29}}, "ground_state": {"method": "r²SCAN", "program": "our DFT code", "energy_above_hull_meV_per_atom": 39, "magnetic_order": "ferromagnetic"}, "notes_on_the_results": {"notes": ["Within 1.5 eV of the Fermi level the density of states, per eV and atom and averaged over about 0.1 eV, is highest (1.28) at the lower end of that range. Within 1.5 eV of the Fermi level it is lowest (0.29) at +0.15 eV."]}, "run_times": {"this_property": ["Our DFT code, r²SCAN single point with density of states (6 atoms, 576 k-points, 3,388-point k-mesh for the density of states, spin-polarised): 28 s on 16 vCPUs (AMD EPYC)."]}}